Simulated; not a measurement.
{"title": "A matched pair for the selective deposition of Mo: MoO₂Cl₂, with no inhibitor, on Mo(110) and on ZrO₂", "precursor": "MoO₂Cl₂ [dichlorodioxomolybdenum]", "co-reactant": "H₂ [hydrogen]", "series": ["Selective deposition: each precursor, with no inhibitor, on two surfaces. The first is bare Mo(110), and the second is hydroxylated monoclinic ZrO₂(-111), with 4.5 bridging OH per nm²", "Selective deposition: MoO₂Cl₂ [dichlorodioxomolybdenum], with no inhibitor, on two surfaces. The first is bare Mo(110), and the second is each member in turn"], "method": "Plane-wave PAW DFT, on periodic slabs. Learned potentials quenched any glass and proposed the poses and paths, and r²SCAN+rVV10 refined the lowest, so it gives the structures, bond lengths and charges. The other functionals' energies are single points on those structures, with hybrids only where the slab has a gap. A lower pose or path may exist, and only a few sorts of first reaction were searched.", "known_errors": "Such calculations failed our test of whether they predict a measured selectivity. A kinetic rule, which we fixed beforehand, turned their energies into a call of growth on one surface, on the other, or with no selectivity. It was right for 22 of 50 published cases (44%), where always saying “no selectivity” is right for 25. Of the 25 selective cases it got 6 and had 3 backwards, and it called 9 of the other 25 selective. Where all the functionals agreed it was right for 19 of 38. On 24 further cases it got 11, as does that same guess. This tests the slabs, the energies and that rule together, and says nothing of any one energy's accuracy. The simpler comparisons of rates that are given here weren't tested themselves, and neither they nor the methods' agreement should be read as a forecast of whether or where a film grows. Each surface is one small, ideal patch, which is taken to stay as it is. A rate is that of the most reactive site that was found, however scarce, so a face with few such sites can seem as reactive as one with many. Steps, grain boundaries, dirt, later reactions, the precursor's decomposition in the gas and the growth of nuclei are left out, so a ratio of first steps' rates isn't a film's selectivity. This method's transition states missed our check against measurements: r²SCAN+rVV10 put 18 of 19, mostly of small molecules on silicon and metals, lower against the gas than experiments do, and was off by 0.38 eV on average (76% of their mean size, or 3.7 decades in a rate at 250 °C), and rev-vdW-DF2 by 0.30 eV (59%). A second check judged r²SCAN+rVV10's mean errors by pass marks that we fixed beforehand. Its measurements are mostly of small molecules, and its desorptions mostly of weakly bound ones, near 200 K. The 55 free-energy barriers to desorption from metals were 22% off, mostly too high, which passes, but is no better than guessing one value for all (rev-vdW-DF2 was 30% off, mostly too low, and misses). Without Au and Ag r²SCAN+rVV10's error is 32%, which would miss. The 31 on bare oxides and graphite were 18% off, which passes (rev-vdW-DF2 was 29% off, and misses). The 20 prefactors of desorption were 1.5 decades off, mostly too high, which only just passes, but is no better than guessing one value for all. The 16 free-energy barriers to a first reaction on metals were 26% off, mostly too low, which misses (rev-vdW-DF2 was 26% off, mostly too low, and misses). The 14 free-energy barriers to a layer's decomposition on metals were 51% off, mostly too high, which misses, and is no better than guessing one value for all (rev-vdW-DF2 was 50% off, and misses). The worst was four times too high, in a perfect layer that left its fragments no free site, and 3 more layers gave no value. The 10 chances that a precursor reacts at a collision were 4.2 decades off, too high in 8, which misses, and is no better than guessing one value for all (rev-vdW-DF2 was 4.0 decades off, too high in 8, and misses). About half of those references are our estimates from the dose that saturates a face, whereas the calculation is for its best site. The 12 chances that H₂ or CH₄ reacts at a collision with a metal were 1.6 decades off, too high in 12, which passes (rev-vdW-DF2 was 1.0 decades off, too high in 10, and passes). The 43 full layers' densities were 27% off, which misses. On metals the outcome was right for 42 of 43 molecules that react on heating, and 18 of 27 that leave whole, which misses. Another 5 of its slowest cases hadn't ended. No rate was checked for a precursor of Mo, Ru or Hf, on a native oxide, or for any precursor on a layer.", "definitions": "Energies are electronic ones, in eV, with no zero-point term. A binding energy, a top and a reaction energy count from the surface and the molecule apart, and are negative where they lie lower. A reaction's top is its highest saddle, or what stands in for one, and its products may lie higher still. Its barrier is that top above the whole molecule's bound state, as it's given. No barrier was searched between that state and the gas or a path's start, so the desorption barrier is taken as the binding's size. A reaction's values are those of the site where its path was followed, and its product may lie lower at another. A table of the fastest reaction's rates takes each method's own fastest at each temperature. A star marks what is bound to the surface, and ·H a molecule or ligand that has taken up a hydrogen.", "rates": {"about": "Rates are by transition-state theory, from each named method's energies on r²SCAN+rVV10's structures, with a value for each temperature. The spread is the range of the methods' logarithms. rev-vdW-DF2 and optB88-vdW are close kin, so their agreement shows little. Gases are ideal, with their translation, rigid rotation, symmetry number and spin. Calculated vibrations are r²SCAN+rVV10's harmonic ones, of the whole molecule and of the surface's light atoms that it engages. A small imaginary one counts as real, and any under 50 cm⁻¹ is raised to that. Estimated vibrations come from a rule of ours, which turns a gas's rigid motions into soft vibrations and is fitted to calculated ones, so their prefactors are only typical ones. On 919 calculated states, most of them outside that fit, it misses the free energy's thermal part by 12% on average (about 13-fold in a rate at 280 °C), and by far more with bulky ligands, so it's shifted to match a like calculated state where there is one. Where H₂ meets a precursor's fragment, the estimate for a top or an added product is instead the median of the like calculated ones, which misses those by 7% on average. Every site is taken to cover 0.2 nm², to match the calculated one, to ignore its neighbours and to trap each molecule that strikes it while it's empty. Desorption follows from that by detailed balance. “At once” marks a constant over kT/h, about 10¹³ s⁻¹, where this theory fails and no spread is given. A reaction's rate is how fast an unreacted site is converted for good, if that were its only reaction. A product can fall back until its by-product leaves, or until a further step uses it up, which is assumed to take a second. Only the time that a site spends unreacted is counted, so a rate can exceed that step's. A reaction with no barrier, whose product lies below the bound molecule, is taken straight from the gas, with no wait as that molecule, so its rate is an upper limit. An H atom that splits off an arriving molecule on a metal is assumed not to return. The rate includes the wait for a molecule, so it can't exceed the collisions, and methods that all reach that limit may still differ on the barrier. Tunnelling, other conformers and a weakly bound molecule's free gliding are left out, so the spread isn't the whole error. These are single steps on an ideal face, and not rates of growth.", "celsius": [250, 400, 550], "pressures_Pa": {"precursor": 10, "co-reactant": 100}}, "surfaces": {"Mo(110)": {"is": "bare Mo(110)", "work_function_eV": {"r²SCAN+rVV10": 4.74}}, "ZrO₂": {"is": "hydroxylated monoclinic ZrO₂(-111), with 4.5 bridging OH per nm²", "note": "Every OH bridges two Zr, whereas half of those on the like face of HfO₂ are terminal, so the two differ in their sites as well as their cation.", "slab's_band_edges_from_the_vacuum_eV": {"r²SCAN+rVV10": {"highest_filled": -6.52, "lowest_empty": -2.09}, "HSE06-D3(BJ)": {"highest_filled": -7.22, "lowest_empty": -1.67}}}}, "precursor_on_the_clean_surfaces": {"Mo(110)": {"cell": "1.12 nm², 64 atoms before the gas, 3×3 k-points and 540 eV", "doubts": ["Some of these results are doubtful; see the notes after them."], "whole_molecule": {"held_by": "4 bonds between its Mo and the face's Mo, 4 bonds between its O and the face's Mo and 5 bonds between its Cl and the face's Mo", "shortest_distances_Å": {"its Mo to the face's Mo": 2.39, "its O to the face's Mo": 1.91, "its Cl to the face's Mo": 2.51}, "its_most_stretched_bond": "Mo–Cl, by 27%", "bader_charge_of_the_bound_molecule_e": -2.42, "binding_energy_eV": {"r²SCAN+rVV10": -5.06, "rev-vdW-DF2": -4.54, "optB88-vdW": -4.52, "spread": "0.54 eV (11%)"}, "vibrations": "calculated", "desorption": {"log10_prefactor_per_second_at_400_C": 17.6, "log10_rate_constant_per_second": {"r²SCAN+rVV10": [-30.1, -19.5, -12.7], "rev-vdW-DF2": [-25.1, -15.5, -9.5], "optB88-vdW": [-24.9, -15.4, -9.4], "spread": [5.2, 4.1, 3.3]}}}, "fastest_reaction_by_r²SCAN+rVV10_at_400_C": {"equation": "MoO₂Cl₂ → MoO₂Cl* + Cl*", "doubts": ["Some of these results are doubtful; see the notes after them."], "sort": "scission of its Mo–Cl bond", "bader_charge_of_the_gas's_atoms_at_its_end_e": -2.71, "vibrations": "calculated", "notes_on_the_results": {"doubts": ["No barrier was found on the path to its product, so its rate is an upper limit.", "Its reaction energy is that of a lower form of the product, to which no way was calculated."]}}, "log10_rate_of_the_fastest_reaction_per_site_per_second": {"r²SCAN+rVV10": [4.2, 4.2, 4.1], "rev-vdW-DF2": [4.2, 4.2, 4.1], "optB88-vdW": [4.2, 4.2, 4.1], "spread": [0.0, 0.0, 0.0]}, "other_reactions": [{"equation": "MoO₂Cl₂ → MoOCl* + O* + Cl*, in which further bonds part too", "doubts": ["Some of these results are doubtful; see the notes after them."], "r²SCAN+rVV10": {"top_eV": -5.16}, "notes_on_the_results": {"doubts": ["Another proposed path, which might be lower, came to nothing in DFT.", "One of its bonds parts where no saddle was located, so its saddle is that of another stage.", "Bonds other than its own changed too, and the energies include that."]}}], "notes_on_the_results": {"doubts": ["The bound molecule has a bond far longer than in the gas (Mo–Cl, by 27%), so it's only loosely called whole.", "The single point of the bound molecule has a force of 0.18 eV/Å, where the run that made its structure had 0.02. That run had no spin, and the single point has moments."]}}, "ZrO₂": {"cell": "1.33 nm², 126 atoms before the gas, 1×1 k-points and 540 eV", "doubts": ["Some of these results are doubtful; see the notes after them."], "whole_molecule": {"held_by": "2 bonds between its Mo and the face's O, 1 bond between its O and the face's Zr, 1 bond between its Cl and the face's Zr, 1 hydrogen bond between its O and the face's H and 1 hydrogen bond between its Cl and the face's H", "shortest_distances_Å": {"its Mo to the face's O": 2.0, "its O to the face's Zr": 2.25, "its Cl to the face's Zr": 2.89}, "its_most_stretched_bond": "Mo–Cl, by 14%", "bader_charge_of_the_bound_molecule_e": -0.31, "binding_energy_eV": {"r²SCAN+rVV10": -2.68, "rev-vdW-DF2": -2.22, "optB88-vdW": -2.38, "HSE06-D3(BJ)": -2.89, "ωB97M-V": -2.69, "spread": "0.67 eV (25%)"}, "vibrations": "calculated", "desorption": {"log10_prefactor_per_second_at_400_C": 17.7, "log10_rate_constant_per_second": {"r²SCAN+rVV10": [-6.8, -1.3, 2.1], "rev-vdW-DF2": [-2.5, 2.1, 4.9], "optB88-vdW": [-4.0, 0.9, 3.9], "HSE06-D3(BJ)": [-8.9, -2.9, 0.8], "ωB97M-V": [-6.9, -1.4, 2.1], "spread": [6.4, 5.0, 4.1]}}}, "fastest_reaction_by_r²SCAN+rVV10_at_400_C": {"equation": "O–H* + MoO₂Cl₂ → O–MoO₂Cl* + HCl", "doubts": ["Some of these results are doubtful; see the notes after them."], "sort": "exchange of its Cl with the face's O–H", "lengths_at_its_top_Å": {"O–H, parting": 0.98, "H–Cl, forming": 2.21, "Mo–O, forming": 2.03}, "barrier_eV": {"r²SCAN+rVV10": 0.5, "rev-vdW-DF2": 0.51, "optB88-vdW": 0.52, "HSE06-D3(BJ)": 0.56, "ωB97M-V": 0.54, "spread": "0.06 eV (12%)"}, "top_eV": {"rev-vdW-DF2": -1.71, "optB88-vdW": -1.86, "HSE06-D3(BJ)": -2.33, "ωB97M-V": -2.15}, "reaction_energy_with_the_by_product_in_the_gas_eV": {"r²SCAN+rVV10": -1.97, "rev-vdW-DF2": -1.67, "optB88-vdW": -1.77, "HSE06-D3(BJ)": -2.13, "ωB97M-V": -1.94, "spread": "0.46 eV (23%)"}, "desorption_barrier_of_the_by_product_eV": {"r²SCAN+rVV10": 0.67, "rev-vdW-DF2": 0.58, "optB88-vdW": 0.64, "HSE06-D3(BJ)": 0.68, "ωB97M-V": 0.59, "spread": "0.10 eV (15%)"}, "vibrations": "calculated", "log10_prefactor_per_second_at_400_C": 12.3, "notes_on_the_results": {"doubts": ["One of its bonds parts where no saddle was located, so its saddle is that of another stage."]}}, "log10_rate_of_the_fastest_reaction_per_site_per_second": {"r²SCAN+rVV10": [4.2, 4.2, 4.1], "rev-vdW-DF2": [4.2, 4.2, 4.1], "optB88-vdW": [4.2, 4.2, 4.1], "HSE06-D3(BJ)": [4.2, 4.2, 4.1], "ωB97M-V": [4.2, 4.2, 4.1], "spread": [0.0, 0.0, 0.0]}, "other_reactions": [{"equation": "MoO₂Cl₂ → MoO₂Cl* + Cl*", "notes_on_the_results": {"doubts": ["At 400 °C its product mostly falls back."]}}, {"equation": "O–H* + MoO₂Cl₂ → O–MoOCl₂(OH)*", "r²SCAN+rVV10": {"top_eV": -1.47}, "notes_on_the_results": {"doubts": ["At 400 °C its product mostly falls back."]}}], "notes_on_the_results": {"doubts": ["The face has rearranged under the bound molecule, in that 1 of its Zr–O bonds parted. The binding includes that, and no barrier to it was searched for."]}}}, "co_reactant_on_the_clean_surface": {"Mo(110)": {"cell": "1.12 nm², 64 atoms before the gas, 3×3 k-points and 510 eV", "whole_molecule": {"held_by": "2 bonds between its H and the face's Mo", "shortest_distances_Å": {"its H to the face's Mo": 1.88}, "its_most_stretched_bond": "H–H, by 17%", "bader_charge_of_the_bound_molecule_e": -0.17, "binding_energy_eV": {"r²SCAN+rVV10": -0.5, "rev-vdW-DF2": -0.4, "optB88-vdW": -0.35, "spread": "0.15 eV (30%)"}, "vibrations": "calculated", "desorption": {"log10_prefactor_per_second_at_400_C": 14.4, "log10_rate_constant_per_second": {"r²SCAN+rVV10": [10.2, 11.2, 11.7], "rev-vdW-DF2": [11.1, 11.9, 12.3], "optB88-vdW": [11.6, 12.3, 12.6], "spread": [1.4, 1.1, 0.9]}}}, "fastest_reaction_by_r²SCAN+rVV10_at_400_C": {"equation": "H₂ → H* + H*", "doubts": ["Some of these results are doubtful; see the notes after them."], "sort": "scission of its H–H bond", "lengths_at_its_top_Å": {"H–H, parting": 1.06}, "bader_charge_of_the_gas's_atoms_at_its_end_e": -0.98, "barrier_eV": {"r²SCAN+rVV10": 0.05, "rev-vdW-DF2": 0.07, "optB88-vdW": 0.08, "spread": "0.03 eV"}, "top_eV": {"r²SCAN+rVV10": -0.45, "rev-vdW-DF2": -0.34, "optB88-vdW": -0.27, "spread": "0.18 eV (40%)"}, "reaction_energy_eV": {"r²SCAN+rVV10": -1.62, "rev-vdW-DF2": -1.41, "optB88-vdW": -1.33, "spread": "0.29 eV (18%)"}, "vibrations": "calculated", "log10_prefactor_per_second_at_400_C": 13.0, "notes_on_the_results": {"doubts": ["By r²SCAN+rVV10 at 400 °C its H could return within a second, so its rate holds only if that H is carried off."]}}, "log10_rate_of_the_fastest_reaction_per_site_per_second": {"r²SCAN+rVV10": [6.2, 6.2, 6.1], "rev-vdW-DF2": [6.2, 6.1, 6.0], "optB88-vdW": [6.2, 6.0, 5.9], "spread": [0.0, 0.2, 0.2]}}}, "co_reactant_on_what_the_precursor_leaves_at_250_C": {"ZrO₂": {"the_fragment": "It's the product of O–H* + MoO₂Cl₂ → O–MoO₂Cl* + HCl. The fragment is taken as given. By r²SCAN+rVV10 at 250 °C and 10 Pa it forms at 10^4.2 s⁻¹ for each site. That first reaction has doubts of its own. ·H₂ marks a ligand that has taken up two hydrogens. An atom that is called the face's may be the fragment's.", "cell": "1.33 nm², 129 atoms before the gas, 1×1 k-points and 540 eV", "doubts": ["Some of these results are doubtful; see the notes after them."], "whole_molecule": {"held_by": "no bond or hydrogen bond, going by distances", "shortest_distances_Å": {"its H to the face's Zr": 2.55}, "bader_charge_of_the_bound_molecule_e": 0.01, "binding_energy_eV": {"r²SCAN+rVV10": -0.19, "rev-vdW-DF2": -0.15, "optB88-vdW": -0.18, "HSE06-D3(BJ)": -0.2, "ωB97M-V": -0.21, "spread": "0.06 eV (32%)"}, "vibrations": "calculated", "desorption": {"log10_rate_constant_per_second": {"r²SCAN+rVV10": ["at once", "at once", "at once"], "rev-vdW-DF2": ["at once", "at once", "at once"], "optB88-vdW": ["at once", "at once", "at once"], "HSE06-D3(BJ)": [13.0, "at once", "at once"], "ωB97M-V": [12.9, "at once", "at once"]}}}, "fastest_reaction_by_r²SCAN+rVV10_at_400_C": {"equation": "MoO₂Cl* + H₂ → MoHO₂* + HCl", "sort": "transfer of its hydrogen to the fragment's Cl", "lengths_at_its_top_Å": {"H–H, parting": 1.18, "H–Cl, forming": 1.43, "Mo–H, forming": 1.82}, "barrier_eV": {"r²SCAN+rVV10": 1.76, "rev-vdW-DF2": 1.73, "optB88-vdW": 1.8, "HSE06-D3(BJ)": 1.73, "ωB97M-V": 1.85, "spread": "0.12 eV (7%)"}, "top_eV": {"r²SCAN+rVV10": 1.56, "rev-vdW-DF2": 1.58, "optB88-vdW": 1.62, "HSE06-D3(BJ)": 1.52, "ωB97M-V": 1.64, "spread": "0.12 eV (8%)"}, "reaction_energy_with_the_by_product_in_the_gas_eV": {"r²SCAN+rVV10": 1.67, "rev-vdW-DF2": 1.6, "optB88-vdW": 1.64, "HSE06-D3(BJ)": 1.54, "ωB97M-V": 1.39, "spread": "0.28 eV (17%)"}, "desorption_barrier_of_the_by_product_eV": {"r²SCAN+rVV10": 0.25, "rev-vdW-DF2": 0.19, "optB88-vdW": 0.21, "HSE06-D3(BJ)": 0.29, "ωB97M-V": 0.12, "spread": "0.17 eV (68%)"}, "vibrations": "calculated", "log10_prefactor_per_second_at_400_C": 11.6}, "log10_rate_of_the_fastest_reaction_per_site_per_second": {"r²SCAN+rVV10": [-11.4, -8.0, -5.8], "rev-vdW-DF2": [-11.5, -8.1, -5.9], "optB88-vdW": [-11.9, -8.4, -6.2], "HSE06-D3(BJ)": [-11.0, -7.7, -5.6], "ωB97M-V": [-12.1, -8.6, -6.3], "spread": [1.1, 0.9, 0.7]}, "other_reactions": [{"equation": "MoO₂Cl* + H₂ → MoHOCl(OH)*", "r²SCAN+rVV10": {"top_eV": 1.53, "reaction_energy_eV": 0.43}, "notes_on_the_results": {"doubts": ["At 400 °C its product mostly falls back."]}}, {"equation": "MoO₂Cl* + H₂ → (MoO₂Cl·H₂)*, with its H–H bond parted", "r²SCAN+rVV10": {"top_eV": 1.6, "reaction_energy_eV": 0.1}, "notes_on_the_results": {"doubts": ["At 400 °C its product mostly falls back."]}}], "notes_on_the_results": {"doubts": ["D3's coefficients for Mo switch near these structures, by a step of about 0.10 eV for each such atom, so HSE06-D3(BJ)'s values are less sure."]}}}, "comparison": {"about": "These are calculated steps on ideal slabs, and no forecast of whether or where a film grows, even where the methods agree. A rule that we built on such steps called 22 of 50 published cases of selective deposition rightly (44%), where always saying “no selectivity” gets 25. What follows comes from the same states as the rates above. The precursor's uptake is how often an empty site gains it for at least a second. Where the bound molecule stays that long, every collision is assumed to count, less any that a calculated saddle before that state turns back. Otherwise it's the collisions times the chance of its likeliest reaction that leaves its central atom there. It has a range where a product can fall back or carry that atom off, or where the whole molecule, if it ignored its neighbours, would fill most sites but leaves within a second, as the further step that uses that state up takes a second or no time. Where r²SCAN+rVV10 has a by-product leave within that second, its calculated exit is the further step, and gives no range.", "log10_of_the_precursor's_uptake_on_Mo(110)_over_that_on_ZrO₂": {"r²SCAN+rVV10": [0.0, 0.0, 0.0], "rev-vdW-DF2": [0.0, 0.0, 0.0], "optB88-vdW": [0.0, 0.0, 0.0], "spread": [0.0, 0.0, 0.0]}, "at_400_C": "By r²SCAN+rVV10, on Mo(110) the precursor binds by 5.1 eV and stays, and is assumed to be taken up at every collision, which is an upper limit, as any barrier on its way in is left out. On Mo(110) its bound state already has a bond far longer than in the gas, and so is partly reacted. On ZrO₂ the precursor binds by 2.7 eV and stays, and is assumed to be taken up at every collision, which is an upper limit, as any barrier on its way in is left out. On ZrO₂ the face has to rearrange to reach its bound state. Its calculated uptake is within tenfold on the two by all 3 methods. It's over 1 s⁻¹ on both by all 3 methods."}, "run_times": {"about": "Measured hours of all the calculations that this pair draws on, most of which other records share. A card is a GPU.", "programs": ["dft", "dft", "PET-MAD-S 1.6.0", "simple-dftd3 1.7"], "r²SCAN+rVV10": {"core_hours": 272.35}, "rev-vdW-DF2": {"core_hours": 22.16}, "optB88-vdW": {"core_hours": 22.42}, "HSE06-D3(BJ)": {"core_hours": 1.86, "card_hours": 0.16}, "ωB97M-V": {"core_hours": 5.65, "card_hours": 0.35}, "searches, and other runs": {"core_hours": 141.85, "card_hours": 0.13}}}